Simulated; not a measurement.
{"film": "amorphous InGaZnO₄ (cooled at 3 K/ps)", "defect": "two H in an oxygen vacancy", "method": "Plane-wave PAW DFT in VASP 6.6.1, with the potentials In_d, Ga_d_GW, Zn, O and H, at 450 eV, in a periodic amorphous cell of about 72 metal atoms, made self-consistent at the one k-point (¼, ¼, ¼). Each run begins with a rough one in PBEsol, which in a charged cell gives a BRMIX warning, as it starts from neutral atoms. Every run is a single point at a structure that r²SCAN relaxed in our DFT code, in a cell that a learned potential had quenched. A defect's structure is a minimum from a search about one site. It needn't be the lowest there, nor its charge the stable one. The cell has one defect for about 100 O, and a uniform background cancels any charge. Its O are matched to the perfect film's by the least movement, which also names any vacant site, and a distance from the defect is from the nearest of that site and its H. r²SCAN and LAK are meta-GGAs, and HSE06 is a screened hybrid. A shift is a core electron's binding energy, as XPS sees it, less its element's mean in the perfect cell. An initial-state shift has no hole, and is that of the depth of r²SCAN's 1s level, for the metals too. A shift with the hole comes from the cost in total energy of taking an electron from one atom's O 1s, In 3d, Ga 2p or Zn 2p shell and out of the cell, while the valence electrons relax, without spin, and the atoms and the other core electrons are held. That cost less the 1s level's depth is set against its mean over eight O, or two atoms of that metal, drawn at random from the perfect cell, and the difference is added to the initial-state shift. A defect's cell is aligned with the perfect one on the levels of the half of the atoms that lie furthest from the defect. The atoms described are any hydroxyl's O, the nearest metal to any H on metal and, where electrons are trapped, the nearby metal or pair of metals whose spheres gain most s electrons in r²SCAN. Beside an H, those must also match the metals that hold the electrons in our DFT code. If that leaves no O or no metal, the most changed one is added, which is that within 4 Å whose 1s level the defect moves most, up or down. In, Ga and Zn count as bonded to O within 2.65, 2.35 and 2.5 Å, and to H within 2.45, 2.2 and 2.25, and H to O within 1.3.", "film's_making": "The film is modelled by 8 cubic, periodic and stoichiometric cells of 168 atoms, with no surface and no hydrogen of their own. A learned potential cooled each from a melt, at 3 K/ps from 1,900 to 700 K, at no pressure. r²SCAN relaxed the cells to zero pressure, though a cube keeps a shear stress of about 1 GPa, and aged them: it put a vacancy (neutral, and +2) or a proton at each O, or a hydride beside each metal atom, relaxed, undid that and relaxed again, and kept any form that was over 0.04 eV lower with no O–O or metal–metal bond. A wider search can still find lower ones. A sputtered or ALD film isn't made so, and its structure may differ.", "known_errors": "An initial-state shift can have the wrong sign beside a defect: in our first 450 or so defects, r²SCAN's hole added 0.4 to 1.0 eV at a hydroxyl, and took 0.3 to 1.0 eV from a metal with trapped electrons, 0.2 ± 0.1 from a hydride's metal and 0.1 ± 0.2 from an O beside a vacancy. Beside a charged defect that was alone, with no free carriers, the shifts would be roughly 0.2 eV higher for each positive charge and lower for each negative one, which can be 100% of them, and that isn't added. The few drawn atoms leave the zero of the shifts with a hole unsure by about 0.04 eV, or 8% of a shift of 0.5 eV. In five defects' cells, a cutoff of 600 eV or four k-points moved r²SCAN's shifts by at most 0.01 eV, or 2% of their mean size. Between gases, such shifts were within about 5% of those of PySCF with all electrons, though each metal had only two or three gases. No larger cell was tried, and no second code has repeated a film.", "lab_check": "Against hydroxyls' measured O 1s shifts in eight crystalline hydroxides and oxyhydroxides, r²SCAN's were 14% (0.16 eV) off on average, mostly too small, which passes our bar of 25%. LAK's and HSE06's were 12% off. In amorphous InGaZnO₄, ZnGa₂O₄ and ZnAl₂O₄, seven separations of O 1s from a metal's line, less the same in that metal's own oxide, were 92% (0.23 eV) off in r²SCAN, which misses that bar, though the sources themselves scatter by 0.1 to 0.3 eV. The shifts of metal–metal bonds in GaSe and InSe had the right sign and were 33% too small, but are too few for a test. No shift at a vacancy or a hydride was checked.", "series": "XPS shifts: pairs of H in oxygen vacancies in amorphous InGaZnO₄ (cooled at 3 K/ps)", "cell": {"name": "cell 1, site 100", "atoms_with_no_defect": "In24 Ga24 Zn24 O96", "side_Å": 12.86, "film's_density_g/cm³": 5.88}, "charge": "+2", "hydrogen_is": "one H on metal and a hydroxyl", "metals_about_the_vacant_site_in_the_perfect_film": "Ga3", "atoms_within_4_Å_of_the_defect_or_described_below,_by_their_numbers_in_this_cell,_xyz_in_Å": "the vacant site: 0.10 0.69 0.05; H 167: 0.00 0.00 0.00; H 168: -1.09 0.34 2.43; O 99: -1.34 -0.38 3.05; Ga 45: 0.98 0.26 -1.26; O 81: -1.91 1.92 1.95; O 91: 0.05 2.06 -1.40; Ga 24: -1.16 2.37 0.27; In 8: -3.18 0.83 3.33; Ga 46: 1.56 -1.37 1.11; Zn 68: -1.72 -1.83 1.65; Zn 58: 0.08 -0.40 4.41; O 124: 0.72 1.38 3.79; O 129: 2.10 0.35 1.50; O 120: 2.02 -1.36 -0.70; O 138: 0.04 -2.37 1.08; O 137: -0.07 -0.30 -2.77; O 126: 0.34 3.07 1.49; In 16: -0.78 2.88 3.58; O 85: -3.25 -0.85 1.10; O 131: -2.51 1.46 -0.88; Ga 47: 1.60 1.93 2.19; O 136: 2.46 1.11 -2.12; O 83: -2.31 2.21 4.85; In 12: -1.53 1.39 -2.85; In 6: -0.91 -2.19 -2.49; Zn 56: -3.52 -0.22 -0.71; O 84: 0.61 -2.31 4.28; O 108: -3.39 -0.14 5.30; In 10: 1.70 3.19 -2.22; O 115: -1.23 4.20 -0.38; O 96: -2.05 -3.35 2.80; O 112: -2.88 -1.70 -1.95; O 78: -0.46 -0.40 6.32", "about_this_form": ["The film doesn't go back once this defect is undone, so its changes include a lasting rearrangement."], "atoms": [{"line": "O 1s of atom 99", "is": "a hydroxyl's O", "neighbours_(and_how_many_O_each_metal_has)": "Zn at 1.97 Å (4 O), Zn at 2.05 Å (4 O), In at 2.22 Å (5 O); H at 0.984 Å", "from_the_defect_Å": 0.98, "in_the_perfect_film": "Zn at 1.87 Å (4 O), Zn at 1.93 Å (4 O), In at 2.07 Å (5 O)", "moved_from_there_Å": 0.65, "initial-state_shift_in_r²SCAN_eV": 0.66, "of_which_the_change_from_the_perfect_film_eV": 1.58, "shift_with_the_hole_eV": {"r²SCAN": 1.27, "LAK": 1.38, "HSE06": 1.29}}, {"line": "Ga 2p of atom 45", "is": "the nearest metal to an H on metal", "neighbours": "O at 1.91, 1.92, 2.01 and 2.03 Å; H at 1.61 Å; nearest metal Ga at 2.93 Å", "from_the_defect_Å": 1.61, "in_the_perfect_film": "O at 1.89, 1.89, 1.90, 1.94 and 2.10 Å; nearest metal Ga at 2.78 Å", "moved_from_there_Å": 0.54, "initial-state_shift_in_r²SCAN_eV": 0.26, "of_which_the_change_from_the_perfect_film_eV": -0.07, "shift_with_the_hole_eV": {"r²SCAN": 0.1, "LAK": 0.12, "HSE06": 0.11}}], "other_atoms_within_4_Å": {"columns": "the atom (and its neighbours), its distance from the defect in Å, its initial-state shift in r²SCAN, and the change in that from the perfect film, in eV", "rows": ["O 81 (In2Ga) 1.84 -0.61 0.26", "O 91 (In2Ga2) 1.99 0.01 0.49", "Ga 24 (5 O) 2.11 0.32 0.24", "In 8 (5 O) 2.33 0.06 0.56", "Ga 46 (4 O) 2.35 0.03 -0.03", "Zn 68 (4 O) 2.40 -0.22 0.36", "Zn 58 (4 O) 2.41 0.40 0.28", "O 124 (InGaZn2) 2.49 0.24 -0.02", "O 129 (Ga2Zn) 2.49 0.02 -0.21", "O 120 (Ga3) 2.54 0.05 -0.16", "O 138 (InGaZn) 2.60 0.00 -0.18", "O 137 (In3Ga) 2.78 0.80 -0.07", "O 126 (InGa2Zn) 2.79 0.12 0.19", "In 16 (6 O) 2.81 -0.22 0.19", "O 85 (GaZn2) 2.81 -0.10 0.17", "O 131 (InGaZn2) 2.87 0.14 -0.03", "Ga 47 (4 O) 2.89 -0.11 -0.07", "O 136 (InGa2, was In2Ga2) 3.23 0.63 -0.09", "O 83 (In3Zn) 3.29 -0.02 0.14", "In 12 (6 O) 3.40 -0.08 0.18", "In 6 (4 O) 3.44 0.36 -0.30", "Zn 56 (4 O) 3.59 -0.16 0.02", "O 84 (Ga2Zn, was Ga2Zn2) 3.65 0.51 -0.21", "O 108 (In2Ga) 3.70 -0.46 0.19", "In 10 (5 O) 3.73 0.02 0.01", "O 115 (InGa2Zn) 3.78 0.28 -0.12", "O 96 (GaZn2) 3.83 -0.38 -0.09", "O 112 (InZn3) 3.87 0.18 -0.08", "O 78 (In2Zn2) 4.00 0.39 0.24"]}, "initial-state_shifts_in_r²SCAN_of_the_cell's_94_O_other_than_a_hydroxyl's": {"mean_change_from_the_perfect_film_of_the_18_within_4_Å_eV": 0.02, "greatest_eV": {"here": 0.8, "at_the_same_sites_in_the_perfect_film": 0.87}, "number_over_+0.8_eV": {"here": 0, "at_the_same_sites_in_the_perfect_film": 1}}, "rough_addition_to_the_shifts_beside_the_defect_if_it_were_alone,_with_no_background_or_free_carriers,_as_a_point_charge_in_the_film's_calculated_static_permittivity_eV": 0.41, "mean_seconds_for_one_hole_on_16_vCPUs,_with_the_last_two_starting_from_r²SCAN's_orbitals": {"the start in PBEsol": 676, "r²SCAN": 607, "LAK": 661, "HSE06": 3644}, "run_times": ["r²SCAN ground state, with core levels and field gradients, in VASP, 2 runs (168 to 169 atoms): 471 to 869 s each on 16 vCPUs (AMD EPYC, Intel Xeon).", "single points with a core hole in r²SCAN, then LAK, then HSE06, in VASP, 2 runs (169 atoms): 4,749 to 6,432 s each on 16 vCPUs (AMD EPYC, Intel Xeon).", "LAK ground state, with core levels and field gradients, in VASP (169 atoms): 1,023 s on 16 vCPUs (AMD EPYC).", "HSE06 ground state, with core levels and field gradients, in VASP (169 atoms): 3,782 s on 16 vCPUs (AMD EPYC)."]}